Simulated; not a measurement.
{"formula": "SrWON2", "space_group": "P1", "property": "point defect", "of": {"defect": "F on O's site", "site": ["O", "1a", 0.4949, 0.0039, 0.036]}, "method": {"name": "HSE06 supercell at one k-point, with the atoms held where r²SCAN left them after a search in PBEsol, and corrected for its size", "program": "VASP 6.6.1, with our DFT code for the band gap and the permittivities, and pydefect 0.10.1 for the correction"}, "notes": ["Only the nearest neighbours are listed, so longer bonds may be left out."], "caution": "Some of these results are doubtful; see the notes after them.", "structure": {"cell": {"a": 5.613, "b": 5.664, "c": 9.802, "alpha": 74.53, "beta": 73.71, "gamma": 60.72}, "sites": [["Sr", "1a", 0, 0, 0], ["Sr", "1a", 0.2345, 0.2729, 0.2445], ["Sr", "1a", 0.4874, 0.5349, 0.4836], ["Sr", "1a", 0.7432, 0.7678, 0.7451], ["W", "1a", 0.1028, 0.1576, 0.6115], ["W", "1a", 0.386, 0.3946, 0.8575], ["W", "1a", 0.6352, 0.6164, 0.1075], ["W", "1a", 0.8409, 0.9211, 0.3731], ["O", "1a", 0.2469, 0.7507, 0.2658], ["O", "1a", 0.2693, 0.1867, 0.7797], ["O", "1a", 0.4949, 0.0039, 0.036], ["O", "1a", 0.773, 0.7159, 0.2675], ["N", "1a", 0.0091, 0.5044, 0.5214], ["N", "1a", 0.2609, 0.7146, 0.7431], ["N", "1a", 0.4762, 0.5272, 0.0013], ["N", "1a", 0.5114, 1.0057, 0.5053], ["N", "1a", 0.7396, 0.2472, 0.2466], ["N", "1a", 0.7596, 0.2258, 0.7665], ["N", "1a", 0.9836, 0.507, 1.0007], ["N", "1a", 0.9972, 0.029, 0.4967]], "relaxed_in": "r²SCAN", "starting_structure": "a calculated one from the Open Quantum Materials Database"}, "values": {"host_band_gap_eV": 1.41, "stable_charges": [1, -1], "further_charges_may_be_stable": true, "transition_levels": [{"charges": "+1/-1", "above_valence_band_eV": 1.35, "below_conduction_band_eV": 0.05}]}, "ground_state": {"method": "r²SCAN", "program": "our DFT code", "energy_above_hull_meV_per_atom": 0, "magnetic_order": "none"}, "notes_on_the_results": {"notes": ["Charges from +1 to −1 were calculated, in a supercell of 60 atoms whose images lie 9.7 Å apart. There, at one mean-value k-point, away from Γ, VASP relaxed twelve defect structures with PBEsol, and then, with r²SCAN, the best at each charge that the defect held. A relaxation stops, often at its first step in the second functional, once it is predicted to gain under 4 meV more in the first or 8 meV in the second, and that gain is counted. One that runs out of steps may have up to 50 meV left. The size correction (after Kumagai and Oba) uses a static permittivity of 26 to 74 by axis. Of three sites it is on the one that is lowest at a charge of +1, by 0.07 and 0.26 eV in PBEsol. Its other charges were started only there, and on another site its levels may differ. Of the four sites that O has, only three were calculated.", "VASP then ran HSE06 on three of the defect's structures and on the perfect cell, with the atoms held. Those are the states that were stable in r²SCAN or might become so, and the hybrid hasn't tested any other charge. The valence-band top is the perfect cell's highest level, moved by r²SCAN's step from its k-point to the true top, and the gap of 1.4 eV is HSE06's by our DFT code. These values leave out spin–orbit coupling, which narrows the ground state's gap by 0.02 eV.", "As the Fermi level rises through the gap, the defect's charge goes from +1 to −1. (+1/−1) lies 1.35 eV above the valence-band top and 0.05 eV below the conduction-band bottom. It takes more than one electron at once, but there the charge 0 lies 0.05 eV higher by a hydrogen-like estimate, so near that a negative U isn't shown.", "Counting from the valence-band top, the study from r²SCAN's energies, in the same gap, has (+1/−1) at 1.31 eV.", "At a charge of +1, it has 2 W at 2.22 to 2.35 Å, 3 Sr at 2.58 to 2.99 Å and 1 O at 2.69 Å, where O had 2 W at 1.93 to 2.35 Å, 3 Sr at 2.54 to 2.91 Å and 1 O at 2.75 Å. At a charge of −1, it has 2 W at 2.24 to 2.35 Å, 4 Sr at 2.60 to 3.02 Å and 1 O at 2.69 Å, where O had 2 W at 1.93 to 2.35 Å, 4 Sr at 2.54 to 3.14 Å and 1 O at 2.75 Å.", "At a charge of −1, HSE06 leaves a force of 0.8 eV/Å, net of any in the perfect cell, on an atom, so that state might gain up to some tenths of an eV by relaxing.", "The level (+1/−1) lies so near the conduction-band bottom that the charge −1 may not be stable.", "The remaining notes are on the crystal's structure and ground state.", "At its size, the gap in r²SCAN is typically 20 to 40% too narrow, by our tests, and can be under half the real one."], "on_the_method": {"known_error": "Twenty donors' levels were 0.13 eV from measured ones on average, but the eight deeper than 0.1 eV were 0.3 off and the worst 1.2."}}, "run_times": {"this_property": ["Our DFT code, r²SCAN single point (20 atoms, 32 k-points): 16 s on 4 vCPUs (AMD EPYC).", "Our DFT code, HSE06 single point with band energies (20 atoms, 75 k-points, bands at 1 k-point): 3.2 min on 32 vCPUs (AMD EPYC).", "Our DFT code, r²SCAN single point with band energies (20 atoms, 75 k-points, bands at 4 k-points): 12 s on 16 vCPUs (AMD EPYC).", "Our DFT code, r²SCAN DFPT Γ-point phonons, permittivity and Born charges with their ground state (20 atoms, 108 k-points, further k-points of its own for the field's response): 4.7 min on 16 vCPUs (AMD EPYC).", "pydefect, finite-size charge corrections, 14 runs: 2 s each on 4 vCPUs (Intel Xeon), summing to 28 s.", "Its runs, timed or not, include those on the perfect crystal, and the semilocal search for the defect's structures."]}}